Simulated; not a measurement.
{"formula": "ICl3", "space_group": "P-1", "property": "effective masses", "method": {"name": "r²SCAN+rVV10 without spin–orbit coupling or phonons, as the bare bands' conductivity masses, averaged over each edge's carriers at 300 K", "program": "The DFT code and BoltzTraP2 26.3.1", "known_error": "We have no test on crystals of molecules, whose masses depend strongly on the functional, and whose real carriers often hop as small polarons."}, "notes": ["A carrier's mass is the harmonic mean over directions.", "The distance to the next band is the least at one k-point, among the states within 0.1 eV of the edge.", "Coordinates of k are in the reciprocal axes of the conventional cell."], "caution": "The crystal's structure or ground state is in some doubt; see the notes after the results.", "structure": {"cell": {"a": 5.412, "b": 5.682, "c": 8.303, "alpha": 72.12, "beta": 77.56, "gamma": 80.85}, "sites": [["I", "2i", 0.1821, 0.0014, 0.1859], ["Cl", "2i", 0.1297, 0.2934, 0.86], ["Cl", "2i", 0.215, 0.7258, 0.462], ["Cl", "2i", 0.4592, 0.276, 0.2049]], "relaxed_in": "r²SCAN+rVV10", "starting_structure": "a measured one from the Crystallography Open Database"}, "values": {"electron_mass_mₑ": 0.68, "electron_masses_by_direction_mₑ": {"at 6° from [101]": 0.36, "at 22° from [11−1]": 0.66, "at 22° from [1−10]": 12}, "electron_density_of_states_mass_mₑ": 1.8, "effective_density_of_conduction_states_at_300_K_per_cm3": 6.2e+19, "conduction_bottom_at": "near k = (0.18, 0.36, −0.2)", "distance_to_the_next_conduction_band_eV": 0.21, "hole_mass_mₑ": 2.1, "hole_masses_by_direction_mₑ": {"at 18° from [101]": 1.2, "at 14° from [10−1]": 2.6, "at 15° from the normal to the ac plane": 4.5}, "hole_density_of_states_mass_mₑ": 2.4, "effective_density_of_valence_states_at_300_K_per_cm3": 9.3e+19, "valence_top_at": "zone-boundary point k = (0.5, 0, 0.5)", "distance_to_the_next_valence_band_eV": 0.44}, "ground_state": {"method": "r²SCAN+rVV10", "program": "dft", "energy_above_hull_meV_per_atom": 0, "magnetic_order": "none"}, "notes_on_the_results": {"notes": ["The remaining notes are on the crystal's structure and ground state.", "In our tests on crystals of molecules, so narrow a gap in r²SCAN+rVV10 was typically 25 to 40% narrower than HSE06's, which may itself be too narrow."]}, "run_times": {"this_property": ["r²SCAN+rVV10 single point with band energies, 5 runs (8 atoms, 48 k-points): from 9 s (bands at 127 k-points) to 11 s (bands at 320 k-points) on 16 vCPUs (AMD EPYC), summing to 49 s.", "r²SCAN+rVV10 single point with band energies (8 atoms, 48 k-points, bands at 1 k-point): 9 s on 4 vCPUs (AMD EPYC).", "BoltzTraP2, band interpolation and Boltzmann transport (8 atoms, 5 bands, 623 irreducible k-points): 7 s on 4 vCPUs (Intel Xeon).", "Together these used 14 vCPU-minutes."]}}